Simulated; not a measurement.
{"formula": "Ga2Al2GeO8", "space_group": "C2/m", "property": "elastic stiffness", "method": {"name": "r²SCAN, from the stresses under strains of about 1% with the atoms relaxed, at 0 K", "program": "dft", "known_error": "In our tests of r²SCAN on semiconductors and insulators without moments, the bulk modulus was typically 6% from the measured one (167 crystals), and the shear modulus 4%, mostly too high (57)."}, "notes": ["The constants are the independent ones, in Voigt's notation, with x along a and y in the plane of a and b.", "The first three moduli are a polycrystal's, as Hill's means of Reuss's and Voigt's bounds, and they give the sound speeds and the Debye temperature. The hydrostatic bulk modulus is a single crystal's, in the limit of zero pressure. The minimum conductivity is Cahill's estimate of what vibrations alone would carry in the same solid fully disordered, at high temperature, and isn't the crystal's.", "An elastically stable crystal can still have unstable vibrations.", "The remaining notes are on the crystal's structure and ground state.", "The gap in r²SCAN is typically 20 to 30% too narrow, by our tests."], "structure": {"cell": {"a": 11.919, "b": 2.943, "c": 9.282, "beta": 125.06}, "sites": [["Ga", "4i", 0.4603, 0, 0.2836], ["Al", "4i", 0.2438, 0, 0.6362], ["Ge", "2a", 0, 0, 0], ["O", "4i", 0.1155, 0, 0.6905], ["O", "4i", 0.1596, 0, 0.2228], ["O", "4i", 0.3517, 0, 0.5364], ["O", "4i", 0.4339, 0, 0.0677]], "relaxed_in": "r²SCAN", "starting_structure": "a calculated one from the Open Quantum Materials Database"}, "values": {"bulk_modulus_GPa": 181, "shear_modulus_GPa": 98.0, "young_modulus_GPa": 249, "poisson_ratio": 0.27, "elastically_stable": true, "elastic_constants_GPa": {"C11": 230, "C12": 122, "C13": 131, "C22": 407, "C23": 105, "C33": 365, "C44": 94.4, "C55": 87.1, "C66": 116, "C15": -36.8, "C25": -16.7, "C35": -21.8, "C46": -10.4}, "density_g_per_cm3": 4.91, "hydrostatic_bulk_modulus_GPa": 172, "bulk_modulus_bounds_GPa": [172, 191], "shear_modulus_bounds_GPa": [93.4, 103], "universal_anisotropy_index": 0.59, "bulk_over_shear_modulus": 1.85, "young_moduli_along_x_y_z_GPa": [157, 339, 287], "linear_compressibilities_along_x_y_z_per_TPa": [3.24, 1.22, 1.34], "longitudinal_sound_speed_km_per_s": 7.97, "transverse_sound_speed_km_per_s": 4.47, "mean_sound_speed_km_per_s": 4.97, "debye_temperature_K": 681, "minimum_lattice_thermal_conductivity_W_per_m_K": 2.0}, "ground_state": {"method": "r²SCAN", "program": "dft", "energy_above_hull_meV_per_atom": 5, "magnetic_order": "none"}, "run_times": {"this_property": ["r²SCAN relaxation in a fixed cell for the elastic constants, 9 runs (13 atoms, 144 k-points): from 8 s (2 steps) to 20 s (5 steps) on 16 vCPUs (AMD EPYC), summing to 2.1 min."]}}